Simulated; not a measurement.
{"material": "amorphous SiO₂/largely crystalline HfO₂ with an oxide layer of 50% Sr and 50% Y", "family": "dipole layers between amorphous silica and largely crystalline hafnia", "design": {"dopant": "Sr", "codopant": "Y", "share": 50}, "added_cations_1e14_per_cm2": {"Sr": 3.63, "Y": 3.63}, "method": "Learned potentials made this structure. NEP89 quenched the two films, and PET-MAD relaxed them, and then, with every mass set to 25 u, melted the middle of the stack at 5000 K, held it at 3200 K for 4.5 ps, cooled it to 1400 K in 9 ps and then to 100 K, and relaxed it. r²SCAN at 500 eV (PAW, Γ point, dipole correction) then relaxed it for up to 12 steps, towards 0.12 eV/Å. Atoms tagged 0 stayed where the potentials put them, and those tagged 2 moved as one body. The undoped stacks' and crystalline oxides' values were calculated beforehand in the DFT code, with the same PAW files. A threshold shift is the vacuum step of a blank, which is the same stack with a layer of HfO₂, less this stack's.", "check_against_measurements": "This method missed its check: for six elements, differences between mean shifts were 0.32 V off, where 0.25 was allowed and predicting no change gives 0.44. That supports a large change's direction, and not its size. The other quantities are unchecked. Measured with Sr alone, in other stacks: the most negative of five caps of unknown dose (Kirsch et al., Applied Physics Letters, 2008), whose shifts were 0.25 to 0.6 V in size (Sivasubramani et al., VLSI Symposium 2007). Measured with Y alone, in other stacks: −0.14 V for 0.1 nm of its oxide, and −0.22 V for 0.7 nm (Zheng et al., IEEE Transactions on Electron Devices, 2022).", "limits": "There is no silicon channel, gate metal or fixed charge, and the layer was put at the interface by hand. The potentials have no explicit long-range electrostatics. PET-MAD's energies favour large dipoles more than r²SCAN's do, so it probably exaggerates differences between layers. The slab's free faces can set its gap. The melt's height is fixed by an assumed volume for each oxide, which the added thickness mostly repeats.", "note": "This is one small glass. Its step scatters from glass to glass by 0.6 to 1.2 V, depending on the layer, so only the mean of many is a prediction. A state's shares are as the DFT code divides it among the atoms, and another division would give other shares.", "zero_of_the_shifts": "The blank only adds HfO₂ to HfO₂, which should shift nothing, yet its vacuum step lies 0.26 ± 0.05 V from that of the stack with no layer, for an unknown cause. So the zero of these shifts is unsure by about that much, and those from the blank were mostly more negative than the measured ones.", "threshold_shift_of_all_cells_V": {"mean": -0.611, "standard_error": 0.078, "cells": 128, "mean_from_the_stack_with_no_layer": -0.346}, "r2SCAN": {"vacuum_step_hafnia_less_silica_eV": -1.094, "slab_gap_eV": 4.146, "highest_filled_state_shares": {"Si": 0.04, "O": 0.95, "Hf": 0.0, "Sr": 0.01, "Y": 0.0}, "lowest_empty_state_shares": {"Si": 0.0, "O": 0.43, "Hf": 0.43, "Sr": 0.01, "Y": 0.13}, "threshold_shift_V": -0.758, "largest_force_left_eV_per_angstrom": 0.11, "dopants": {"Sr": {"effective_coordination_number": 4.62, "oxygen_bond_angstrom": 2.502, "share_of_its_oxygens_on_Si": 0.53, "share_of_its_oxygens_on_Hf": 0.47}, "Y": {"effective_coordination_number": 5.09, "oxygen_bond_angstrom": 2.294, "share_of_its_oxygens_on_Si": 0.25, "share_of_its_oxygens_on_Hf": 0.8}}, "Si_O_Si_bridges": 43, "oxygens_on_one_Si": 10, "O_O_bonds": 0}, "structure_from_the_learned_potentials": {"cell_angstrom": [10.5, 10.5, 29.0], "elements": "Si Si Si O O O O O Si O O O O O O O O O Si O Si O O O Si O O O O O Si O Si O O Si Si O Si Si Si O O O Si O O O Si O O Si O Si Si O O O O O O O O Si O O O Si Si O Si Si Hf O O Hf Hf O Hf O O O O O O Hf O Hf O Hf Hf O O Hf Hf O O O O Hf O O Hf O O O O Hf Hf Hf O Hf O O O O O Hf O O O O O Hf O Hf Hf O Hf O O O Hf O Hf O O O O O Hf O O O Sr O Y O O O O Y Sr Y O Sr O O Y Sr O O", "tags": "101000110010010110110100101010110101100011110110011011010001100101011000122122212221121222221212122211121121112211112121112121221111222221211121111111111111111111", "positions_angstrom": [[5.073, 0.438, 14.657], [5.356, 6.507, 5.792], [5.613, 1.474, 9.042], [4.18, 5.397, 5.632], [1.628, 4.806, 5.56], [1.114, 8.47, 7.727], [4.884, 2.282, 10.248], [3.166, 2.447, 12.175], [8.049, 5.33, 6.004], [6.78, 2.412, 8.457], [0.33, 1.451, 13.425], [6.089, 2.103, 5.94], [2.906, 4.525, 7.856], [3.572, 0.411, 14.076], [0.042, 10.028, 5.928], [8.474, 3.253, 11.448], [5.187, 9.426, 15.309], [6.75, 5.894, 5.199], [3.149, 5.543, 9.115], [6.377, 0.565, 13.687], [1.043, 8.726, 6.134], [5.298, 8.232, 9.777], [2.514, 9.02, 5.575], [9.442, 9.755, 8.26], [0.718, 1.697, 9.47], [4.476, 9.098, 7.479], [4.125, 10.499, 11.026], [7.927, 3.803, 6.513], [0.431, 9.502, 12.607], [8.487, 1.21, 6.71], [9.611, 3.946, 10.6], [10.487, 0.881, 10.703], [0.017, 8.71, 8.884], [0.081, 4.594, 11.777], [3.513, 2.834, 5.919], [10.229, 0.472, 12.275], [7.38, 9.906, 13.102], [0.571, 7.324, 5.474], [4.574, 1.642, 6.292], [4.758, 7.742, 8.313], [3.552, 1.542, 10.886], [0.13, 3.185, 9.614], [6.266, 0.12, 9.6], [8.628, 0.254, 12.439], [0.358, 5.767, 5.913], [2.305, 1.566, 9.827], [0.973, 8.947, 10.179], [5.62, 6.753, 7.375], [9.351, 6.058, 8.439], [1.78, 5.622, 10.042], [8.869, 5.029, 9.601], [4.083, 9.208, 5.898], [4.421, 5.174, 9.938], [1.388, 5.566, 11.6], [9.804, 0.37, 7.132], [9.627, 7.417, 9.244], [4.896, 7.964, 5.173], [0.142, 5.61, 7.534], [4.504, 1.344, 7.897], [6.415, 9.245, 11.907], [2.587, 5.044, 12.53], [0.369, 1.413, 7.836], [4.37, 0.25, 5.474], [3.666, 3.85, 12.956], [9.456, 5.36, 5.178], [2.841, 8.408, 12.242], [3.315, 7.041, 8.479], [1.359, 8.484, 11.689], [5.484, 9.614, 10.629], [8.207, 6.273, 7.325], [3.06, 4.377, 6.232], [7.349, 2.369, 6.921], [3.992, 5.195, 15.897], [9.805, 5.196, 23.77], [6.308, 8.003, 23.826], [7.992, 7.614, 19.5], [1.058, 9.154, 23.395], [9.807, 10.446, 23.772], [8.055, 3.903, 23.399], [3.269, 3.636, 14.558], [1.057, 7.684, 22.004], [1.055, 5.16, 21.812], [2.805, 5.196, 23.766], [1.717, 9.305, 18.831], [7.123, 0.519, 17.501], [2.807, 1.32, 22.296], [2.162, 9.034, 15.727], [8.058, 9.153, 23.399], [6.303, 2.753, 23.827], [6.306, 1.317, 22.301], [1.056, 3.904, 23.394], [8.054, 2.432, 22.013], [6.365, 1.164, 20.213], [2.807, 6.57, 22.296], [6.315, 2.437, 17.115], [4.565, 10.409, 21.814], [2.024, 1.315, 17.314], [2.807, 8.006, 23.822], [4.562, 5.16, 21.814], [4.557, 3.904, 23.396], [3.962, 4.2, 19.457], [8.101, 2.706, 18.674], [0.764, 7.746, 19.714], [8.057, 7.683, 22.01], [9.845, 4.586, 17.845], [9.828, 5.879, 15.197], [8.056, 5.157, 21.816], [0.742, 5.29, 16.457], [9.53, 2.67, 17.101], [2.697, 8.179, 17.372], [4.559, 7.684, 22.008], [9.804, 1.318, 22.299], [0.906, 2.853, 19.086], [9.782, 1.313, 20.24], [9.72, 6.402, 20.132], [8.0, 3.0, 15.904], [8.056, 10.408, 21.817], [4.645, 0.29, 19.587], [6.306, 5.194, 23.773], [9.598, 8.992, 19.565], [7.676, 7.372, 17.578], [9.826, 0.75, 17.726], [1.055, 10.409, 21.812], [8.104, 0.498, 19.345], [9.81, 8.005, 23.822], [4.424, 6.016, 19.561], [4.56, 9.154, 23.397], [1.054, 2.433, 22.005], [0.881, 0.7, 19.012], [4.34, 9.336, 18.217], [6.89, 9.265, 19.389], [5.603, 4.312, 16.803], [6.308, 6.567, 22.3], [4.557, 2.434, 22.007], [9.806, 6.569, 22.298], [6.307, 10.444, 23.775], [2.808, 10.446, 23.765], [5.027, 6.572, 14.95], [2.804, 2.756, 23.82], [2.706, 6.894, 20.156], [2.879, 2.882, 18.482], [2.846, 1.173, 20.043], [9.807, 2.755, 23.824], [6.332, 6.534, 20.124], [6.327, 4.34, 10.754], [2.319, 6.454, 15.586], [6.296, 9.057, 17.125], [1.026, 6.962, 17.877], [2.502, 4.248, 17.082], [5.188, 4.186, 12.799], [7.962, 8.858, 14.171], [2.088, 1.709, 15.069], [7.379, 5.742, 15.811], [3.628, 8.207, 14.238], [4.132, 6.647, 17.655], [9.349, 3.392, 13.726], [0.744, 7.0, 12.077], [0.389, 3.275, 15.705], [9.634, 3.951, 19.938], [10.243, 8.199, 14.652], [5.204, 1.653, 15.701], [4.693, 1.843, 18.308]]}, "structure_after_r2SCAN": {"cell_angstrom": [10.5, 10.5, 29.0], "elements": "Si Si Si O O O O O Si O O O O O O O O O Si O Si O O O Si O O O O O Si O Si O O Si Si O Si Si Si O O O Si O O O Si O O Si O Si Si O O O O O O O O Si O O O Si Si O Si Si Hf O O Hf Hf O Hf O O O O O O Hf O Hf O Hf Hf O O Hf Hf O O O O Hf O O Hf O O O O Hf Hf Hf O Hf O O O O O Hf O O O O O Hf O Hf Hf O Hf O O O Hf O Hf O O O O O Hf O O O Sr O Y O O O O Y Sr Y O Sr O O Y Sr O O", "tags": "101000110010010110110100101010110101100011110110011011010001100101011000122122212221121222221212122211121121112211112121112121221111222221211121111111111111111111", "positions_angstrom": [[4.74, 0.344, 14.502], [5.356, 6.507, 5.792], [5.611, 1.487, 9.038], [4.18, 5.397, 5.632], [1.628, 4.806, 5.56], [1.114, 8.47, 7.727], [4.865, 2.291, 10.233], [3.155, 2.432, 12.128], [8.049, 5.33, 6.004], [6.78, 2.412, 8.457], [0.208, 1.414, 13.308], [6.089, 2.103, 5.94], [2.906, 4.525, 7.856], [3.204, 0.186, 13.967], [0.042, 10.028, 5.928], [8.326, 3.239, 11.357], [4.973, 9.331, 15.085], [6.75, 5.894, 5.199], [3.086, 5.553, 9.114], [6.116, 0.569, 13.603], [1.043, 8.726, 6.134], [5.302, 8.216, 9.763], [2.514, 9.02, 5.575], [9.442, 9.755, 8.26], [0.657, 1.681, 9.468], [4.476, 9.098, 7.479], [4.086, 10.495, 10.952], [7.927, 3.803, 6.513], [0.196, 9.411, 12.529], [8.487, 1.21, 6.71], [9.529, 3.935, 10.602], [10.376, 0.815, 10.639], [0.017, 8.71, 8.884], [-0.003, 4.561, 11.767], [3.513, 2.834, 5.919], [10.091, 0.418, 12.204], [7.214, 9.943, 13.06], [0.571, 7.324, 5.474], [4.574, 1.642, 6.292], [4.758, 7.742, 8.313], [3.516, 1.539, 10.837], [0.044, 3.151, 9.629], [6.256, 0.122, 9.569], [8.46, 0.388, 12.456], [0.358, 5.767, 5.913], [2.243, 1.564, 9.822], [0.965, 8.963, 10.152], [5.62, 6.753, 7.375], [9.351, 6.058, 8.439], [1.685, 5.631, 9.995], [8.842, 5.04, 9.592], [4.083, 9.208, 5.898], [4.309, 5.168, 10.004], [1.294, 5.52, 11.553], [9.804, 0.37, 7.132], [9.628, 7.417, 9.245], [4.896, 7.964, 5.173], [0.142, 5.61, 7.534], [4.504, 1.344, 7.897], [6.36, 9.243, 11.837], [2.54, 5.054, 12.451], [0.369, 1.413, 7.836], [4.37, 0.25, 5.474], [3.535, 3.822, 12.958], [9.456, 5.36, 5.178], [2.727, 8.404, 12.127], [3.315, 7.041, 8.479], [1.23, 8.46, 11.654], [5.444, 9.619, 10.571], [8.207, 6.273, 7.325], [3.06, 4.377, 6.232], [7.349, 2.369, 6.921], [3.317, 4.952, 16.001], [8.826, 4.692, 23.665], [5.329, 7.498, 23.721], [7.034, 7.132, 19.47], [0.079, 8.65, 23.29], [8.828, 9.941, 23.666], [7.076, 3.399, 23.294], [2.92, 3.543, 14.459], [0.078, 7.18, 21.899], [0.076, 4.655, 21.707], [1.826, 4.692, 23.661], [0.777, 8.78, 18.678], [6.12, 0.042, 17.498], [1.828, 0.816, 22.191], [1.576, 8.586, 15.518], [7.079, 8.648, 23.294], [5.324, 2.249, 23.722], [5.326, 0.812, 22.196], [0.077, 3.4, 23.289], [7.075, 1.928, 21.908], [5.42, 0.7, 20.1], [1.828, 6.066, 22.191], [5.577, 2.069, 17.198], [3.586, 9.905, 21.708], [1.087, 0.81, 17.17], [1.828, 7.502, 23.716], [3.583, 4.656, 21.709], [3.578, 3.399, 23.292], [2.894, 3.674, 19.41], [7.263, 2.242, 18.603], [-0.176, 7.243, 19.589], [7.078, 7.179, 21.905], [8.966, 4.152, 17.711], [9.144, 5.425, 15.044], [7.076, 4.652, 21.711], [-0.052, 4.809, 16.365], [8.84, 2.165, 17.059], [1.813, 7.661, 17.215], [3.58, 7.18, 21.903], [8.825, 0.813, 22.194], [-0.104, 2.338, 18.854], [8.862, 0.795, 20.154], [8.765, 5.908, 20.031], [7.256, 2.541, 15.928], [7.076, 9.903, 21.712], [3.755, -0.193, 19.398], [5.327, 4.69, 23.668], [8.642, 8.507, 19.498], [6.825, 6.871, 17.56], [8.869, 0.209, 17.671], [0.076, 9.905, 21.707], [7.183, -0.045, 19.263], [8.83, 7.501, 23.717], [3.457, 5.456, 19.595], [3.581, 8.65, 23.292], [0.075, 1.928, 21.9], [-0.053, 0.147, 18.915], [3.419, 8.864, 17.996], [5.901, 8.758, 19.316], [4.875, 3.983, 16.924], [5.329, 6.063, 22.195], [3.578, 1.93, 21.902], [8.826, 6.064, 22.193], [5.328, 9.94, 23.67], [1.829, 9.942, 23.66], [4.336, 6.596, 15.368], [1.825, 2.252, 23.715], [1.72, 6.366, 20.094], [1.946, 2.334, 18.36], [1.912, 0.655, 19.895], [8.828, 2.251, 23.719], [5.374, 6.025, 20.048], [6.213, 4.417, 10.85], [1.51, 5.996, 15.689], [5.394, 8.467, 17.019], [0.109, 6.46, 17.778], [1.802, 3.596, 16.804], [5.079, 4.187, 12.97], [7.832, 8.866, 14.037], [1.682, 1.632, 15.038], [6.799, 5.182, 15.886], [3.268, 8.274, 14.178], [3.154, 6.148, 17.753], [8.586, 2.792, 13.694], [0.643, 6.962, 12.047], [-0.382, 2.818, 15.63], [8.711, 3.507, 19.822], [9.86, 7.704, 14.354], [4.624, 1.539, 15.551], [3.764, 1.374, 18.137]]}, "run_times": ["melt and quench of 2 cells with the learned potential PET-MAD, 64 runs (162 atoms): 1,998 to 7,492 s each on 4 vCPUs (AMD EPYC, Intel Xeon).", "r²SCAN relaxation, 128 runs (162 atoms): 122 to 1,138 s each on 16 vCPUs (AMD EPYC, Intel Xeon).", "HSE06 single point, 4 runs (162 atoms): 464 to 1,174 s each on 16 vCPUs (AMD EPYC, Intel Xeon)."]}